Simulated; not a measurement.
{"material": "amorphous SiO₂/largely crystalline HfO₂ with an oxide layer of 50% Ba and 50% Li", "family": "dipole layers between amorphous silica and largely crystalline hafnia", "design": {"dopant": "Li", "codopant": "Ba", "share": 50}, "added_cations_1e14_per_cm2": {"Ba": 3.63, "Li": 3.63}, "method": "Learned potentials made this structure. NEP89 quenched the two films, and PET-MAD relaxed them, and then, with every mass set to 25 u, melted the middle of the stack at 5000 K, held it at 3200 K for 4.5 ps, cooled it to 1400 K in 9 ps and then to 100 K, and relaxed it. r²SCAN at 500 eV (PAW, Γ point, dipole correction) then relaxed it for up to 12 steps, towards 0.12 eV/Å. Atoms tagged 0 stayed where the potentials put them, and those tagged 2 moved as one body. The undoped stacks' and crystalline oxides' values were calculated beforehand in the DFT code, with the same PAW files. A threshold shift is the vacuum step of a blank, which is the same stack with a layer of HfO₂, less this stack's.", "check_against_measurements": "This method missed its check: for six elements, differences between mean shifts were 0.32 V off, where 0.25 was allowed and predicting no change gives 0.44. That supports a large change's direction, and not its size. The other quantities are unchecked. No measured shift was compared for Ba. No measured shift was compared for Li.", "limits": "There is no silicon channel, gate metal or fixed charge, and the layer was put at the interface by hand. The potentials have no explicit long-range electrostatics. PET-MAD's energies favour large dipoles more than r²SCAN's do, so it probably exaggerates differences between layers. The slab's free faces can set its gap. The melt's height is fixed by an assumed volume for each oxide, which the added thickness mostly repeats.", "note": "This is one small glass. Its step scatters from glass to glass by 0.6 to 1.2 V, depending on the layer, so only the mean of many is a prediction. A state's shares are as the DFT code divides it among the atoms, and another division would give other shares.", "zero_of_the_shifts": "The blank only adds HfO₂ to HfO₂, which should shift nothing, yet its vacuum step lies 0.26 ± 0.05 V from that of the stack with no layer, for an unknown cause. So the zero of these shifts is unsure by about that much, and those from the blank were mostly more negative than the measured ones.", "threshold_shift_of_all_cells_V": {"mean": -1.158, "standard_error": 0.077, "cells": 126, "mean_from_the_stack_with_no_layer": -0.893}, "r2SCAN": {"vacuum_step_hafnia_less_silica_eV": 0.205, "slab_gap_eV": 3.713, "highest_filled_state_shares": {"O": 0.94, "Si": 0.04, "Hf": 0.0, "Li": 0.02, "Ba": 0.0}, "lowest_empty_state_shares": {"O": 0.67, "Si": 0.26, "Hf": 0.01, "Li": 0.04, "Ba": 0.02}, "threshold_shift_V": -1.594, "largest_force_left_eV_per_angstrom": 0.053, "dopants": {"Ba": {"effective_coordination_number": 5.59, "oxygen_bond_angstrom": 2.736, "share_of_its_oxygens_on_Si": 0.85, "share_of_its_oxygens_on_Hf": 0.35}, "Li": {"effective_coordination_number": 3.13, "oxygen_bond_angstrom": 1.935, "share_of_its_oxygens_on_Si": 1.0, "share_of_its_oxygens_on_Hf": 0.0}}, "Si_O_Si_bridges": 40, "oxygens_on_one_Si": 16, "O_O_bonds": 0}, "structure_from_the_learned_potentials": {"cell_angstrom": [10.5, 10.5, 28.0], "elements": "O O O Si O O Si Si O O O O O O Si O O Si Si O O O Si O O Si Si Si Si O O O Si Si O O O O O O O O O Si O Si O O O O O O Si Si Si O Si O Si O Si O O Si O Si Si O O O O O O O Hf O O O Hf O O O Hf O O O O Hf Hf Hf O Hf Hf Hf O Hf Hf O Hf O Hf Hf O O O Hf Hf O O O O O Hf O O O Hf O O O Hf Hf O Hf O Hf Hf O O O O O O O O O Hf O O O O O O O O Li O Ba O Ba O Ba Li Li O Li O Ba", "tags": "00101011101100111000011000001111010101111000110011001100011111110000110021212221121112122211212111211121221221111212221222212111111222112222121211111111111111", "positions_angstrom": [[1.993, 1.491, 8.705], [4.124, 2.274, 7.308], [8.508, 7.446, 14.415], [9.264, 4.665, 5.784], [8.442, 9.342, 10.293], [5.684, 2.677, 5.277], [4.518, 9.64, 9.355], [5.293, 1.351, 11.219], [4.32, 0.543, 10.148], [8.797, 4.752, 7.338], [0.28, 8.528, 15.259], [1.0, 5.685, 9.264], [2.145, 7.383, 7.768], [10.11, 0.345, 8.46], [5.324, 3.919, 9.822], [1.964, 10.011, 11.945], [3.722, 3.585, 9.421], [0.971, 0.713, 7.698], [4.201, 2.12, 5.702], [4.209, 0.537, 5.34], [8.827, 8.846, 5.794], [3.392, 8.692, 10.021], [8.686, 10.411, 9.065], [0.707, 1.694, 6.415], [6.186, 9.282, 5.773], [2.077, 8.446, 6.536], [9.853, 7.606, 6.103], [4.667, 9.713, 6.161], [7.186, 7.225, 15.336], [4.186, 8.801, 12.652], [4.722, 4.128, 15.04], [6.423, 4.488, 8.713], [0.854, 7.152, 8.733], [8.89, 2.278, 10.77], [7.365, 2.613, 7.408], [4.642, 2.012, 12.466], [4.688, 10.034, 7.75], [10.233, 5.818, 11.715], [5.911, 2.406, 10.095], [0.505, 8.067, 10.084], [6.016, 8.253, 14.666], [10.065, 7.369, 7.73], [2.804, 2.816, 5.129], [7.881, 3.848, 8.325], [5.158, 6.329, 13.144], [6.94, 9.309, 10.986], [1.689, 9.894, 7.14], [1.978, 3.761, 7.406], [10.334, 1.651, 11.019], [2.116, 7.288, 11.932], [3.549, 8.567, 5.86], [7.71, 10.076, 7.797], [5.448, 7.852, 13.143], [0.476, 7.21, 11.531], [2.926, 2.761, 8.275], [8.186, 3.61, 5.111], [1.425, 3.113, 6.021], [5.962, 9.011, 9.728], [3.986, 2.742, 15.448], [9.104, 10.089, 13.812], [2.858, 8.728, 11.605], [8.072, 1.245, 9.715], [6.754, 8.18, 12.119], [9.658, 8.613, 14.084], [9.304, 6.249, 5.367], [7.235, 2.443, 5.785], [7.643, 9.903, 6.186], [7.726, 0.898, 5.495], [8.815, 3.595, 9.653], [6.466, 0.233, 11.645], [0.268, 4.088, 5.45], [0.856, 7.983, 5.552], [8.355, 4.908, 22.837], [9.481, 8.492, 19.151], [1.81, 3.155, 22.461], [6.981, 1.478, 19.014], [8.352, 1.409, 22.832], [0.339, 10.156, 21.075], [9.725, 8.406, 21.362], [4.209, 1.418, 19.189], [6.679, 10.24, 17.216], [0.337, 3.158, 21.074], [5.519, 8.534, 17.685], [10.283, 8.25, 12.606], [9.405, 4.938, 19.24], [3.062, 10.163, 20.878], [4.177, 8.385, 19.238], [1.811, 10.156, 22.463], [1.811, 6.655, 22.456], [7.062, 6.656, 22.464], [5.364, 4.827, 11.08], [2.812, 3.182, 18.813], [4.477, 8.408, 21.359], [2.766, 10.125, 18.744], [3.105, 8.408, 22.829], [8.09, 10.208, 18.768], [8.206, 6.784, 18.721], [7.006, 5.16, 18.357], [7.058, 3.156, 22.461], [4.02, 3.043, 17.122], [8.001, 3.274, 18.662], [0.345, 4.92, 17.709], [0.662, 1.407, 22.889], [1.388, 3.172, 17.315], [3.106, 4.906, 22.827], [9.725, 1.406, 21.362], [0.236, 1.47, 17.692], [5.914, 8.41, 22.889], [5.587, 3.155, 21.071], [4.16, 10.063, 17.277], [9.47, 1.411, 19.251], [9.424, 3.159, 17.265], [5.484, 1.352, 17.578], [3.064, 6.658, 20.873], [4.627, 6.702, 17.239], [5.59, 6.658, 21.075], [4.472, 1.406, 21.361], [0.664, 4.909, 22.887], [9.472, 10.258, 17.258], [8.313, 10.157, 20.878], [7.06, 10.156, 22.461], [9.723, 4.907, 21.362], [8.356, 8.406, 22.835], [5.559, 4.842, 16.843], [0.664, 8.404, 22.888], [2.979, 6.546, 18.658], [0.197, 8.538, 17.31], [7.299, 7.673, 16.881], [9.693, 6.664, 17.324], [1.676, 1.387, 19.111], [4.986, 1.43, 15.478], [8.312, 6.656, 20.879], [0.34, 6.656, 21.067], [5.913, 4.906, 22.886], [6.608, 3.042, 17.082], [1.659, 4.898, 19.222], [4.476, 4.906, 21.357], [5.911, 1.406, 22.888], [3.058, 3.152, 20.874], [3.104, 1.408, 22.837], [4.206, 4.822, 19.077], [8.309, 3.16, 20.877], [1.752, 6.248, 17.095], [5.592, 10.157, 21.068], [6.804, 5.663, 15.413], [6.404, 1.372, 8.567], [8.108, 2.731, 12.084], [7.324, 1.303, 14.196], [2.626, 2.427, 14.716], [7.601, 5.297, 12.436], [1.469, 10.371, 17.079], [3.427, 4.572, 12.709], [10.327, 10.205, 12.099], [1.58, 0.996, 10.813], [6.898, 8.446, 19.154], [10.425, 4.74, 10.21], [1.721, 8.354, 18.665], [2.74, 10.401, 14.647]]}, "structure_after_r2SCAN": {"cell_angstrom": [10.5, 10.5, 28.0], "elements": "O O O Si O O Si Si O O O O O O Si O O Si Si O O O Si O O Si Si Si Si O O O Si Si O O O O O O O O O Si O Si O O O O O O Si Si Si O Si O Si O Si O O Si O Si Si O O O O O O O Hf O O O Hf O O O Hf O O O O Hf Hf Hf O Hf Hf Hf O Hf Hf O Hf O Hf Hf O O O Hf Hf O O O O O Hf O O O Hf O O O Hf Hf O Hf O Hf Hf O O O O O O O O O Hf O O O O O O O O Li O Ba O Ba O Ba Li Li O Li O Ba", "tags": "00101011101100111000011000001111010101111000110011001100011111110000110021212221121112122211212111211121221221111212221222212111111222112222121211111111111111", "positions_angstrom": [[1.993, 1.491, 8.705], [4.124, 2.274, 7.308], [8.509, 7.963, 14.334], [9.264, 4.665, 5.784], [8.433, 9.421, 10.275], [5.684, 2.677, 5.277], [4.52, 9.695, 9.34], [5.254, 1.402, 11.228], [4.396, 0.65, 10.032], [8.797, 4.752, 7.338], [0.314, 9.086, 15.079], [1.004, 5.709, 9.33], [2.145, 7.383, 7.768], [10.11, 0.345, 8.46], [5.301, 4.007, 9.856], [1.913, 10.301, 11.815], [3.72, 3.599, 9.41], [0.971, 0.713, 7.698], [4.201, 2.12, 5.702], [4.209, 0.537, 5.34], [8.827, 8.846, 5.794], [3.321, 8.835, 9.979], [8.667, 10.482, 9.057], [0.707, 1.694, 6.415], [6.186, 9.282, 5.773], [2.077, 8.446, 6.536], [9.853, 7.606, 6.103], [4.667, 9.713, 6.161], [7.169, 7.78, 15.214], [4.145, 9.162, 12.525], [4.666, 4.798, 14.881], [6.421, 4.494, 8.723], [0.854, 7.152, 8.733], [8.836, 2.391, 10.778], [7.365, 2.613, 7.408], [4.508, 1.932, 12.482], [4.688, 10.034, 7.75], [10.146, 6.102, 11.755], [5.911, 2.533, 10.223], [0.492, 8.164, 9.994], [5.962, 8.735, 14.503], [10.065, 7.369, 7.73], [2.804, 2.816, 5.129], [7.881, 3.848, 8.325], [4.948, 6.692, 13.06], [6.942, 9.4, 10.957], [1.689, 9.894, 7.14], [1.978, 3.761, 7.406], [10.286, 1.778, 11.005], [2.036, 7.58, 11.941], [3.549, 8.567, 5.86], [7.71, 10.076, 7.797], [5.354, 8.18, 13.058], [0.396, 7.482, 11.513], [2.926, 2.761, 8.275], [8.186, 3.61, 5.111], [1.425, 3.113, 6.021], [5.942, 9.047, 9.733], [3.944, 3.412, 15.254], [9.135, 10.532, 13.602], [2.788, 8.996, 11.55], [8.054, 1.329, 9.692], [6.731, 8.289, 12.088], [9.67, 9.069, 13.941], [9.304, 6.249, 5.367], [7.235, 2.443, 5.785], [7.643, 9.903, 6.186], [7.726, 0.898, 5.495], [8.82, 3.663, 9.641], [6.466, 0.323, 11.61], [0.268, 4.088, 5.45], [0.856, 7.983, 5.552], [8.302, 5.642, 22.604], [9.434, 9.222, 18.915], [1.758, 3.89, 22.228], [6.929, 2.161, 18.807], [8.3, 2.143, 22.6], [0.286, 10.891, 20.843], [9.673, 9.14, 21.129], [4.139, 2.131, 18.977], [6.642, 10.944, 16.959], [0.284, 3.892, 20.841], [5.469, 9.24, 17.476], [10.231, 8.615, 12.472], [9.36, 5.651, 19.008], [3.009, 10.897, 20.645], [4.124, 9.114, 19.014], [1.759, 10.89, 22.23], [1.759, 7.389, 22.224], [7.009, 7.39, 22.232], [5.267, 4.984, 11.067], [2.722, 3.894, 18.59], [4.425, 9.142, 21.127], [2.716, 10.855, 18.518], [3.053, 9.142, 22.596], [8.05, 10.917, 18.533], [8.149, 7.492, 18.511], [6.941, 5.875, 18.188], [7.005, 3.89, 22.229], [3.93, 3.692, 16.921], [7.956, 3.981, 18.447], [0.288, 5.653, 17.477], [0.61, 2.141, 22.656], [1.322, 3.904, 17.075], [3.053, 5.64, 22.595], [9.672, 2.14, 21.129], [0.18, 2.185, 17.444], [5.862, 9.144, 22.657], [5.535, 3.889, 20.839], [4.115, 10.765, 17.059], [9.419, 2.138, 19.003], [9.35, 3.872, 17.026], [5.432, 2.05, 17.395], [3.011, 7.392, 20.641], [4.557, 7.438, 17.016], [5.537, 7.392, 20.842], [4.42, 2.14, 21.129], [0.612, 5.643, 22.654], [9.417, 10.968, 16.996], [8.26, 10.891, 20.646], [7.008, 10.891, 22.229], [9.671, 5.641, 21.129], [8.303, 9.14, 22.602], [5.424, 5.504, 16.752], [0.612, 9.138, 22.655], [2.92, 7.292, 18.417], [0.175, 9.236, 17.113], [7.25, 8.344, 16.71], [9.63, 7.378, 17.114], [1.605, 2.114, 18.87], [4.941, 2.112, 15.304], [8.259, 7.391, 20.646], [0.287, 7.39, 20.835], [5.86, 5.64, 22.654], [6.52, 3.754, 16.94], [1.614, 5.64, 18.977], [4.424, 5.64, 21.125], [5.859, 2.14, 22.655], [3.006, 3.886, 20.642], [3.051, 2.142, 22.604], [4.169, 5.526, 18.768], [8.257, 3.894, 20.645], [1.686, 7.012, 16.865], [5.539, 10.892, 20.836], [6.777, 6.237, 15.305], [6.31, 1.465, 8.66], [8.058, 2.902, 12.068], [7.242, 1.48, 14.17], [2.601, 3.104, 14.476], [7.363, 5.486, 12.599], [1.422, 11.074, 16.86], [3.151, 5.062, 12.549], [10.337, 10.605, 12.031], [1.528, 1.244, 10.712], [6.847, 9.182, 18.943], [10.255, 4.965, 10.286], [1.674, 9.075, 18.475], [2.808, 11.043, 14.386]]}, "run_times": ["melt and quench of 2 cells with the learned potential PET-MAD, 64 runs (158 atoms): 1,966 to 4,964 s each on 4 vCPUs (AMD EPYC, Intel Xeon).", "r²SCAN relaxation, 126 runs (158 atoms): 101 to 1,729 s each on 16 vCPUs (AMD EPYC, Intel Xeon).", "HSE06 single point, 4 runs (158 atoms): 410 to 620 s each on 16 vCPUs (AMD EPYC)."]}